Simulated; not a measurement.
{"formula": "Ba3SnTeS4", "space_group": "Cmcm", "property": "Seebeck coefficient against doping and temperature", "of": {"carriers": "electrons"}, "method": {"name": "Boltzmann equation at a constant relaxation time, on r²SCAN's bands with spin–orbit coupling and without rVV10", "program": "The DFT code and BoltzTraP2 26.3.1", "known_error": "In our only tests with gaps over 1 eV in r²SCAN, on three oxides and TiCoSb, whose gaps reach 2.2 eV, it fell short of all 14 measured coefficients, typically by a third. Our checks add no k-points between the lines that a note describes, so a value can occasionally be off by several times what they show, above all where many bands cross near an edge, as in a supercell."}, "notes": ["Each mass is that of one parabolic band with as many electrons and the same conductivity or Seebeck coefficient.", "The values without an axis are for grains of all orientations side by side.", "While one sign of carrier conducts, the coefficient depends on how the relaxation time changes with energy, and not on its length. The second set of values has scattering in proportion to the density of states, which in doped crystals missed measurements by more, nearly always falling short, and sometimes had the wrong sign.", "The highest power factor is sought among the dopings of 10¹⁷ to 10²¹ per cm³ that give the coefficient the carriers' own sign, and leave the Fermi level within 0.5 eV of the gap.", "Doping only moves the Fermi level in the static crystal's bands, which is crude at 10²¹ per cm³. Phonon drag and polarons are left out, and whether the crystal can be so doped or so heated isn't calculated.", "The remaining notes are on the crystal's structure and ground state.", "The gap in r²SCAN+rVV10 is typically 20 to 30% too narrow, by our tests.", "With spin–orbit coupling a gap in r²SCAN+rVV10 is usually too narrow, so it needn't be nearer the real one than the gap without."], "structure": {"cell": {"a": 6.968, "b": 16.442, "c": 9.795}, "sites": [["Ba", "4c", 0, 0.0498, 0.25], ["Ba", "8f", 0, 0.3456, 0.0164], ["Sn", "4c", 0, 0.8162, 0.25], ["Te", "4c", 0, 0.504, 0.25], ["S", "8f", 0, 0.1068, 0.5475], ["S", "8g", 0.2264, 0.2313, 0.25]], "relaxed_in": "r²SCAN+rVV10", "starting_structure": "a calculated one from the Open Quantum Materials Database"}, "values": {"net_doping_per_cm3": [1e+18, 1e+19, 1e+20, 1e+21], "seebeck_coefficient_microvolt_per_K": {"300 K": [-436, -247, -101, -31], "600 K": [-544, -348, -169, -55], "900 K": [-605, -408, -219, -76]}, "seebeck_coefficient_with_scattering_by_density_of_states_microvolt_per_K": {"300 K": [-369, -180, -52, -3], "600 K": [-469, -274, -107, -1], "900 K": [-529, -333, -149, -12]}, "seebeck_coefficient_by_axis_microvolt_per_K": {"a": {"300 K": [-435, -246, -103, -28], "600 K": [-545, -349, -170, -50], "900 K": [-604, -407, -218, -69]}, "b": {"300 K": [-420, -229, -67, 0], "600 K": [-501, -304, -117, -9], "900 K": [-548, -350, -158, -26]}, "c": {"300 K": [-449, -260, -114, -37], "600 K": [-564, -368, -186, -65], "900 K": [-626, -429, -239, -88]}}, "conductivity_over_relaxation_time_1e18_per_ohm_m_s": {"300 K": [0.051, 0.51, 4.7, 30], "600 K": [0.046, 0.46, 4.3, 29], "900 K": [0.041, 0.4, 3.8, 27]}, "conductivity_over_relaxation_time_by_axis_1e18_per_ohm_m_s": {"a": {"300 K": [0.08, 0.79, 7.3, 46], "600 K": [0.072, 0.71, 6.7, 44], "900 K": [0.064, 0.63, 6.0, 40]}, "b": {"300 K": [0.031, 0.3, 2.2, 4.3], "600 K": [0.022, 0.21, 1.7, 4.1], "900 K": [0.015, 0.15, 1.2, 3.9]}, "c": {"300 K": [0.043, 0.43, 4.6, 41], "600 K": [0.044, 0.44, 4.5, 38], "900 K": [0.043, 0.43, 4.3, 36]}}, "fermi_level_above_the_conduction_band_bottom_eV": {"300 K": [-0.06, 0.0, 0.11, 0.38], "600 K": [-0.19, -0.07, 0.08, 0.36], "900 K": [-0.35, -0.17, 0.03, 0.34]}, "conductivity_mass_in_electron_masses": {"300 K": [0.55, 0.56, 0.6, 0.93], "600 K": [0.61, 0.62, 0.66, 0.98], "900 K": [0.69, 0.7, 0.73, 1.1]}, "seebeck_mass_in_electron_masses": {"300 K": [0.64, 0.66, 0.78, 1.0], "600 K": [0.74, 0.75, 0.78, 0.92], "900 K": [0.79, 0.79, 0.81, 0.87]}, "highest_power_factor_over_relaxation_time_1e10_W_per_m_K2_s": {"300 K": 4.8, "600 K": 12, "900 K": 21}, "doping_at_that_power_factor_per_cm3": {"300 K": 8e+19, "600 K": 1e+20, "900 K": 3e+20}, "seebeck_coefficient_at_that_power_factor_microvolt_per_K": {"300 K": -113, "600 K": -143, "900 K": -148}, "gap_of_these_bands_eV": 2.1}, "ground_state": {"method": "r²SCAN+rVV10", "program": "dft", "energy_above_hull_meV_per_atom": 10, "magnetic_order": "none"}, "notes_on_the_results": {"notes": ["The bands have a gap of 2.10 eV, against a gap of 2.23 eV without spin–orbit coupling.", "Within 0.3 eV of their bottom, the conduction bands have minima at the zone-boundary point k = (0, 1, 0) (one valley), at Γ (one valley, 0.07 eV higher) and at a point near k = (0, 0.37, 0) (2 valleys, 0.27 eV higher). Here k is in the reciprocal axes of the conventional cell. Valleys with a barrier of under 15 meV between them count as one. Where two bands cross, the interpolation can make the crossing look like a valley.", "The sums count the calculated bands' states within 1.2 eV of the band edges, with BoltzTraP2's limit on the Fermi function's argument (fd._FD_XMAX) set to 60. For the second set, our script finds the mean squared velocity at each energy in bins of 0.005 meV, on up to eight randomly shifted k-meshes.", "BoltzTraP2 interpolated the bands from 190 k-points that symmetry leaves distinct, and misses further points near the edges by about 1 meV. The crystal's lattice planes lie up to 9.8 Å apart, so each k-point near a band edge was put on a line of 12 across the zone, at right angles to those planes. As a check, the sums were repeated with lines of half as many, and with a Fourier series that is smoother from one line to the next, each time with other random shifts. That changes the given tables of Seebeck coefficients and conductivities by 3% or less, with a coefficient's size taken as at least 86 μV/K and at most 500."]}, "run_times": {"this_property": ["r²SCAN single point, 2 runs (18 atoms): 21 s (72 k-points) and 22 s (24 k-points) on 4 vCPUs (AMD EPYC).", "r²SCAN single point with band energies (18 atoms, 24 k-points, bands at 49 k-points): 18 s on 16 vCPUs (AMD EPYC).", "r²SCAN single point with band energies (18 atoms, 24 k-points, bands at 8 k-points): 21 s on 4 vCPUs (AMD EPYC).", "r²SCAN+SOC single point with band energies, 3 runs (18 atoms, 24 k-points): from 35 s (bands at 23 k-points) to 74 s (bands at 59 k-points) on 16 vCPUs (Intel Xeon), summing to 2.5 min.", "r²SCAN+SOC single point with band energies (18 atoms, 24 k-points, bands at 124 k-points): 2.2 min on 16 vCPUs (Intel Xeon).", "BoltzTraP2, band interpolation and Boltzmann transport, 3 runs (18 atoms, 15 bands): from 10 s (190 irreducible k-points) to 11 s (142 irreducible k-points) on 4 vCPUs (AMD EPYC), summing to 32 s.", "BoltzTraP2, band interpolation and search for valleys (18 atoms, 15 bands, 72 irreducible k-points): 2 s on 4 vCPUs (AMD EPYC).", "Together these used 86 vCPU-minutes."]}}